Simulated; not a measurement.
{"formula": "Y2CuPdO6", "space_group": "P2_1/c", "property": "magnetic ground state among collinear orders", "method": {"name": "r²SCAN+U (U = 3 eV on Cu)", "program": "dft", "known_error": "It can choose the wrong order, or give one to a crystal that really has none, and on three antiferromagnets of divalent Cu in our tests, r²SCAN with a U made the strongest coupling 1.3 to 1.9 times the measured one. Its competing phases and elements may have used any of our builds. Put on one zero, their energies agreed within 0.13 meV per atom in nine of ten, but about one magnetic run in fifty ended in another state."}, "notes": ["The moments are spins alone, and a site's is that within a sphere whose radius is about 0.4 of its atom's shortest bond.", "A label such as O1 counts that element's sites, in the structure's order.", "In our tests on ten oxides and oxychlorides of divalent Cu, the gap in r²SCAN with a U missed measured ones by 0.4 eV on average, and was from 1.0 too narrow to 0.4 too wide.", "Where Cu is beyond divalent, the gap and the moments can be false: r²SCAN with a U gave both to LaCuO₃, whose films are paramagnetic metals (Wang et al., arXiv:2504.07369, 2025)."], "caution": "Some of these results are doubtful; see the notes after them.", "structure": {"cell": {"a": 5.323, "b": 5.808, "c": 9.048, "beta": 125.69}, "sites": [["Y", "4e", 0.2719, 0.0826, 0.7504], ["Cu", "2a", 0, 0, 0], ["Pd", "2d", 0.5, 0, 0.5], ["O", "4e", 0.1246, 0.0458, 0.2452], ["O", "4e", 0.2434, 0.681, 0.056], ["O", "4e", 0.3825, 0.1974, 0.056]], "relaxed_in": "r²SCAN+U (U = 3 eV on Cu)", "starting_structure": "a calculated one from the Alexandria database"}, "values": {"magnetic_order": "ferromagnetic", "kind_of_order_is_decided_in_this_method": false, "net_moment_μB_per_formula_unit": 1.0, "magnetisation_T": 0.1, "site_moments_μB": {"Cu": 0.68, "O1": 0.08, "O3": 0.04}, "list_of_orders": [{"order": "parallel spins", "energy_meV_per_magnetic_atom": 0}, {"order": "spins opposed in all of the Cu–Cu pairs at 5.32 Å, half at 5.38 Å and all at 5.81 Å", "energy_meV_per_magnetic_atom": 1.0}, {"order": "spins opposed in half of the Cu–Cu pairs at 5.32 Å, 1/4 at 5.38 Å and half at 5.81 Å", "energy_meV_per_magnetic_atom": 1.3}, {"order": "spins opposed in none of the Cu–Cu pairs at 5.32 Å, all at 5.38 Å and none at 5.81 Å", "energy_meV_per_magnetic_atom": 2.1}]}, "ground_state": {"method": "r²SCAN+U", "program": "dft", "energy_above_hull_meV_per_atom": 37}, "notes_on_the_results": {"notes": ["By their coarse meshes of k-points, the list's energies can be several meV off.", "The magnetic order is undecided, since the lowest states are too close to rank with confidence. One of them has opposed spins and no net moment, and the values are for another.", "This is the lowest state found from 12 collinear starts. The list's distances and energies, per Cu, are from rougher runs with fewer k-points, on the structure relaxed from parallel spins. With the full k-points, and relaxed only where that promised a gain, the best other state lies 1.0 meV per Cu higher. In the rougher runs, an opposed order at +3.8 meV per Cu has a gap in r²SCAN+U that is 0.24 eV wider than parallel spins'. The list leaves out further states, from +2.5 up.", "The electrons with a U may settle in several states, and this is the lowest that a search found in this cell."]}}